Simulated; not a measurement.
{"formula": "YbPO4", "space_group": "I4_1/amd", "property": "relaxed structure and ground state", "method": {"name": "HSEsol", "program": "dft", "in_general": "The crystal is relaxed with density functional theory in a plane-wave PAW code, using HSEsol, a hybrid of PBEsol with a quarter of exact exchange at short range, with spin. DFT starts from a learned potential's guess (PET-MAD or PET-OMat) where that lies near the starting structure, and from the starting structure too where the guess goes far. A few collinear magnetic orders are tried wherever a moment survives, and the relaxation keeps the starting symmetry unless such an order lowers it. All this is at 0 K, for perfectly ordered crystals, without zero-point energy, spin–orbit coupling, a Hubbard U or long-range dispersion forces. Here r²SCAN relaxes each crystal first and searches its magnetic orders. HSEsol then relaxes it again on a coarser k-mesh, and its energy is corrected to the usual mesh by the change that r²SCAN shows between the two. In HSE06, where we tested it, that leaves an error of about 2 meV per atom in an insulator, and up to 20 in a metal. Where both functionals give a crystal no moments and a gap of over 0.15 eV, and r²SCAN shows that the coarser mesh displaces its structure, that is corrected in the same way.", "caveats": ["HSEsol keeps HSE06's screening length, which HSE06's authors chose partly by its agreement with 13 solids' measured band gaps, and this crystal may have been among them."]}, "notes": ["Yb's 4f electrons are in the valence. Functionals often place such levels poorly, and we haven't tested HSEsol on them."], "caution": "Some of these results are doubtful; see the notes after them.", "structure": {"origin_choice": 2, "cell": {"a": 6.79, "c": 5.925}, "sites": [["Yb", "4a", 0, 0.75, 0.125], ["P", "4b", 0, 0.25, 0.375], ["O", "16h", 0, 0.0741, 0.2131]], "relaxed_in": "HSEsol", "starting_structure": "a measured one from the Crystallography Open Database", "before_relaxation": {"space_group": "I4_1/amd", "origin_choice": 2, "cell": {"a": 6.809, "c": 5.964}, "sites": [["Yb", "4a", 0, 0.75, 0.125], ["P", "4b", 0, 0.25, 0.375], ["O", "16h", 0, 0.074, 0.215]]}}, "values": {"volume_Å3_per_atom": 11.38, "density_g_per_cm3": 6.52, "formation_energy_eV_per_atom": -3.131, "band_gap_eV": 4.67, "least_direct_gap_eV": 4.71, "magnetic_order": "antiferromagnetic", "net_spin_moment_μB_per_formula_unit": 0.0, "largest_atomic_spin_moment_μB": 0.99}, "measured": ["Measured at an unlisted temperature: a = 6.809 Å and c = 5.964 Å (Ni et al., American Mineralogist 80, 21, 1995; COD 9001660). The relaxed volume is 1.2% smaller. In the measured cell, the relaxed fractional coordinates put every atom within 0.02 Å of its measured place."], "notes_on_the_results": {"notes": ["Relaxed YbPO₄: space group I4_1/amd, 12 atoms in the primitive cell, 11.38 Å³ per atom, 6.52 g/cm³", "Neighbours: Yb has 8 O (4 at 2.26 and 4 at 2.33 Å) [distorted YbO₈ triangular dodecahedron]. P has 4 O at 1.53 Å. O has 1 P at 1.53 Å and 2 Yb at 2.26 and 2.33 Å. The shortest Yb–Yb distance is 3.70 Å.", "Formation energy: −3.131 eV per atom, from fcc Yb (space group Fm-3m), black P (space group Cmce; measured enthalpies start from red P or else from white P, which lies higher) and O₂ molecules.", "Magnetism: antiferromagnetic, with no net moment. Spins are opposed in 1/4 of the Yb–Yb pairs at 3.70 Å. The spins form (101) layers 1.1 to 3.3 Å apart, two up and two down. The moments within atomic spheres, whose radii are about 0.4 of each atom's shortest bond and so grow with it, are Yb ±0.99 μB. r²SCAN searched the magnetic orders from 17 collinear starts, and its best with opposed spins was then relaxed in HSEsol, as were parallel spins. In HSEsol it lies 14.3 meV per Yb below them, which is too little to rank them. The hybrid's coarser k-mesh shifts r²SCAN's own difference between the two by 70 meV per Yb, and may shift the hybrid's by much of that. So that difference isn't given as the energy between orders. In r²SCAN itself, the best order with opposed spins lies 3.1 meV per Yb below parallel spins.", "This order shifts atoms by up to 0.01 Å, which is averaged out in the structure above.", "r²SCAN had relaxed the crystal to 11.59 Å³ per atom.", "Band gap (HSEsol): 4.67 eV, indirect. The least direct gap is 4.71 eV. That is in the zone of the magnetic cell, which is twice as large as the crystal's primitive cell and folds its bands. On this structure r²SCAN's gap is 0.37 eV, and its least direct gap is 0.39 eV."]}, "run_times": {"this_calculation": ["r²SCAN single point, 19 runs: from 4 s (12 atoms, 5×5×5 k-mesh, light settings) to 4.8 min (24 atoms, 32 k-points, spin-polarised) on 4 vCPUs (AMD EPYC), summing to 12 min.", "r²SCAN single point, 10 runs (spin-polarised): from 8 s (24 atoms, 72 k-points, light settings) to 5.0 min (24 atoms, 144 k-points) on 16 vCPUs, summing to 16 min.", "r²SCAN relaxation, 7 runs (spin-polarised): from 56 s (12 atoms, 5×5×5 k-mesh, 12 steps) to 18 min (24 atoms, 60 k-points, 10 steps) on 16 vCPUs, summing to 44 min.", "r²SCAN relaxation (24 atoms, 144 k-points, spin-polarised, 7 steps): 7.6 min on 32 vCPUs (AMD EPYC).", "r²SCAN relaxation, with its SCF unconverged, 2 runs (24 atoms, 75 k-points, spin-polarised): 61 s to 1.9 min each on 16 vCPUs (AMD EPYC).", "HSEsol single point, 2 runs (24 atoms, 32 k-points, spin-polarised): 15 to 27 min each on 16 vCPUs (AMD EPYC).", "HSEsol relaxation, 2 runs (24 atoms, 32 k-points, spin-polarised, 6 steps): 51 to 59 min each on 16 vCPUs (AMD EPYC).", "r²SCAN single point with band energies, 3 runs (24 atoms, 128 k-points, spin-polarised): from 1.9 min (bands at 134 k-points) to 4.7 min (bands at 44 k-points) on 16 vCPUs (AMD EPYC), summing to 9.5 min.", "HSEsol single point with band energies (24 atoms, 30 k-points, bands at 5 k-points, spin-polarised): 26 min on 16 vCPUs (Intel Xeon).", "Together these used 72 vCPU-hours."]}}